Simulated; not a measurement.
{"formula": "Mg4Ni", "space_group": "I4/m", "property": "surface energy and work function", "of": {"face": "(3 1 0)", "termination": "Mg, with Mg at 0.21 Å and Ni at 0.30 Å beneath it as cut"}, "method": {"name": "r²SCAN on a slab", "program": "dft", "known_error": "In our r²SCAN tests, work functions were 0.2 eV too low on average and up to 0.7 (37 faces of 16 crystals), and five elements' mean surface energies within 21% of measurement; compounds' are untested."}, "notes": ["The slab has no spin, so any moment that Ni would take up at the face is left out.", "The surface stress is rough: in our test on one face of a metal, it went from 0.8 to 1.9 N/m with the mesh and the thickness.", "The cut breaks 26.1 Mg–Mg (3.00 to 3.11 Å) and 10.4 Mg–Ni (2.65 Å) bonds per nm², for the two new faces together.", "The slab is bare and stoichiometric. A learned potential (PET-OMat) chose its cut and starting positions, from which r²SCAN relaxed it. A reconstruction may have been missed, and no other thickness was tried."], "values": {"surface_energy_J_per_m2": 0.87, "work_function_eV": 3.83, "tensile_surface_stress_averaged_over_directions_N_per_m": 1.1, "outer_atoms_move_out_from_slab_middle_A": {"Mg": -0.07}}, "structure": {"cell": {"a": 7.66, "c": 3.168}, "sites": [["Mg", "8h", 0.2334, 0.4237, 0], ["Ni", "2a", 0, 0, 0]], "relaxed_in": "r²SCAN", "starting_structure": "a calculated one from the Alexandria database", "slab": {"atoms": 30, "thickness_A": 14.5, "surface_cell": {"a": 3.17, "b": 12.21, "gamma": 82.5}}}, "ground_state": {"method": "r²SCAN", "program": "dft", "energy_above_hull_meV_per_atom": 21, "magnetic_order": "none"}, "notes_on_the_results": {"notes": ["Another cut of this face gives 0.93 J/m²."]}, "run_times": {"this_property": ["The learned potential PET-OMat, first guess at the structure, which DFT may not use (5 atoms): 14 s on 4 vCPUs (Intel Xeon).", "The learned potential PET-OMat, screening and relaxations of candidate slabs, 3 runs (at most 112 atoms): from 30 s (1 face) to 2.8 min (13 faces) on 16 vCPUs (AMD EPYC), summing to 3.9 min.", "r²SCAN relaxation in a fixed cell, 4 runs (cell with vacuum): from 9 s (15 atoms, 84 k-points, 3 steps) to 81 s (30 atoms, 36 k-points, 4 steps) on 16 vCPUs, summing to 2.4 min.", "r²SCAN single point, 4 runs (cell with vacuum): from 24 s (15 atoms, 180 k-points) to 45 s (20 atoms, 144 k-points) on 16 vCPUs, summing to 2.4 min.", "r²SCAN single point, 3 runs (5 atoms): from 91 s (2,160 k-points) to 1.7 min (2,448 k-points) on 4 vCPUs (Intel Xeon), summing to 4.9 min.", "Together these used 2.7 vCPU-hours.", "These runs were for 4 cuts of its faces together."]}}